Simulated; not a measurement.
{"formula": "Mg12ZnIn3", "space_group": "P4/mmm", "property": "relaxed structure and formation energy", "method": {"name": "r²SCAN", "program": "dft", "known_error": "On alloys and other crystals with few anions or none in our tests, it missed measured formation enthalpies by 0.05 eV per atom and volumes by 1.5% on average. Its competing phases and elements may have used any of our builds. Put on one zero, their energies agreed within 0.13 meV per atom in nine of ten, but about one magnetic run in fifty ended in another state."}, "notes": ["A learned potential took the relaxation's first steps, and DFT finished it. No distortion of lower symmetry was looked for, except any that an order of spins or orbitals brings, so the crystal may be unstable against one.", "The hull is built from a list of measured and predicted phases of these elements, in the same method. Most of those were relaxed by a learned potential and then loosely by DFT, which in a few left the potential's cell as it was.", "The states at the Fermi level are averaged over about 0.1 eV.", "A label such as Mg1 counts that element's sites, in the structure's order.", "The formation energy is relative to hcp Mg, hcp Zn and tetragonal In.", "Our list of phases has no other structure of this formula, so none was compared."], "structure": {"cell": {"a": 4.436, "c": 17.576}, "sites": [["Mg", "1a", 0, 0, 0], ["Mg", "1b", 0, 0, 0.5], ["Mg", "2g", 0, 0, 0.245], ["Mg", "4i", 0, 0.5, 0.1173], ["Mg", "4i", 0, 0.5, 0.3726], ["Zn", "1c", 0.5, 0.5, 0], ["In", "1d", 0.5, 0.5, 0.5], ["In", "2h", 0.5, 0.5, 0.2449]], "relaxed_in": "r²SCAN", "before_relaxation": {"source": "a calculated one from the Alexandria database", "space_group": "P4/mmm", "cell": {"a": 4.457, "c": 17.843}, "sites": [["Mg", "1a", 0, 0, 0], ["Mg", "1b", 0, 0, 0.5], ["Mg", "2g", 0, 0, 0.2449], ["Mg", "4i", 0, 0.5, 0.1173], ["Mg", "4i", 0, 0.5, 0.3725], ["Zn", "1c", 0.5, 0.5, 0], ["In", "1d", 0.5, 0.5, 0.5], ["In", "2h", 0.5, 0.5, 0.2447]]}}, "values": {"formation_energy_eV_per_atom": -0.083, "energy_above_hull_meV_per_atom": 15, "cohesive_energy_eV_per_atom": 1.91, "band_gap_eV": 0.0, "states_at_fermi_level_per_eV_per_atom": 0.35, "unenhanced_sommerfeld_coefficient_mJ_per_K2_per_mol_of_atoms": 0.84, "density_g_per_cm3": 3.37, "volume_Å3_per_atom": 21.61, "magnetic_order": "none", "dimensions_of_bonding": 3, "is_polar": false, "nearest_neighbours_Å": {"Mg–Mg": 3.03, "Mg–Zn": 3.03, "Mg–In": 3.14}, "neighbours": {"Mg1": "8 Mg at 3.03 Å and 4 Zn at 3.14 Å [cuboctahedron]", "Mg2, Mg3 and Mg5": "4 In at 3.14 to 3.16 Å and 8 Mg at 3.14 to 3.16 Å [cuboctahedron]", "Mg4": "8 Mg (2 at 3.03, 4 at 3.14 and 2 at 3.16 Å), 2 Zn at 3.03 Å and 2 In at 3.15 Å [cuboctahedron]", "Zn": "12 Mg (8 at 3.03 and 4 at 3.14 Å) [cuboctahedron]", "In1 and In2": "12 Mg at 3.14 to 3.16 Å [cuboctahedron]"}, "lowest_mixture_of_other_formulas": [{"formula": "Mg3In", "space_group": "Pm-3m", "share_of_atoms": 0.75, "formation_energy_eV_per_atom": -0.111, "structure_is_from": "the Materials Project"}, {"formula": "Mg", "share_of_atoms": 0.156}, {"formula": "MgZn2", "space_group": "P6_3/mmc", "share_of_atoms": 0.094, "formation_energy_eV_per_atom": -0.165, "structure_is_from": "the Materials Project"}], "energy_above_that_mixture_meV_per_atom": 15}, "notes_on_the_results": {"notes": ["The relaxed crystal is itself among the listed phases, one from Alexandria.", "No moments survive from a start with parallel spins."]}, "run_times": {"relaxation_and_ground_state": ["The learned potential PET-MAD, first guess at the structure, which DFT may not use (16 atoms): 9 s on 4 vCPUs (AMD EPYC).", "r²SCAN single point, 3 runs (16 atoms): from 15 s (98 k-points, light settings) to 26 s (98 k-points, spin-polarised, light settings) on 4 vCPUs (AMD EPYC), summing to 64 s.", "r²SCAN single point (16 atoms, 676 k-points): 16 s on 16 vCPUs (AMD EPYC).", "r²SCAN relaxation (16 atoms, 144 k-points, 5 steps): 14 s on 16 vCPUs (AMD EPYC).", "r²SCAN single point with band energies (16 atoms, 243 k-points, bands at 100 k-points): 15 s on 16 vCPUs (AMD EPYC).", "Together these used 17 vCPU-minutes."]}}